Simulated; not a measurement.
{"formula": "CaCu3Rh4O12", "space_group": "Im-3", "property": "plasma frequency and Fermi velocity", "method": {"name": "r²SCAN", "program": "The DFT code and BoltzTraP2 26.3.1", "known_error": "In our tests on 28 metals, its plasma frequencies missed the measured ones by 13% in the median and were mostly too high, most of all in the magnets Fe and FeSn, at 1.7 and 2.6 times the measured."}, "notes": ["BoltzTraP2 interpolated the bands from 159 irreducible k-points. The sums over the Fermi surface are at 300 K, without spin–orbit coupling. The plasma frequency is Drude's, unscreened. All electrons are taken to have one mean free path λ, which isn't calculated. Correlations that make electrons heavier are left out.", "These are the figures of the magnetic order that is given, and can change much with that order.", "The remaining notes are on the crystal's structure and ground state.", "The measured crystal that matches it was made under high pressure, and may be only metastable at normal pressure.", "r²SCAN binds monovalent Cu in oxides too weakly against divalent Cu and the metal, by about 0.1 eV for each Cu atom in our test against measurement. So it makes Cu₂O unstable against CuO and Cu, though the real one is stable.", "Without a U, r²SCAN can turn an insulating oxide or halide with moments into a metal.", "r²SCAN can give a metal moments that are too large, or that the real one lacks, and can choose the wrong order."], "caution": "The crystal's structure or ground state is in some doubt; see the notes after the results.", "structure": {"cell": {"a": 7.387}, "sites": [["Ca", "2a", 0, 0, 0], ["Cu", "6b", 0, 0.5, 0.5], ["Rh", "8c", 0.25, 0.25, 0.25], ["O", "24g", 0, 0.1672, 0.3108]], "relaxed_in": "r²SCAN", "starting_structure": "a measured one from the Crystallography Open Database"}, "values": {"plasma_frequency_eV": 1.23, "rms_fermi_velocity_1e5_m_per_s": 1.0, "resistivity_times_mean_free_path_1e-16_ohm_m2": 35.5, "spin_polarisation_of_current_percent": -100}, "ground_state": {"method": "r²SCAN", "program": "dft", "energy_above_hull_meV_per_atom": 9, "magnetic_order": "ferromagnetic"}, "notes_on_the_results": {"notes": ["The mean plasma frequency is 0.04 eV for the majority spin and 1.23 eV for the minority spin, which add in squares. In these sums the two spins have 0.00 and 0.58 states per eV and atom. With one relaxation time, the current's spin polarisation is 100%, in favour of the minority spin.", "The remaining notes are on the crystal's structure and ground state.", "The Rh ions lie on a symmetry axis and, by a rough count from the net moment, may have their d level partly filled. Uniform strains that split it led to no clearly lower state, but no run started from a Jahn–Teller distortion that alternates from ion to ion. So r²SCAN could have missed a gap that needs such a distortion, or an order of the orbitals or charges."]}, "run_times": {"this_property": ["r²SCAN single point with band energies, 5 runs (20 atoms, 8×8×8 k-mesh, spin-polarised): from 17 s (bands at 76 k-points) to 43 s (bands at 320 k-points) on 16 vCPUs (AMD EPYC), summing to 2.5 min.", "BoltzTraP2, band interpolation and Boltzmann transport, 3 runs (20 atoms, 16 bands): from 6 s (35 irreducible k-points) to 6 s (159 irreducible k-points) on 4 vCPUs (Intel Xeon), summing to 18 s.", "Together these used 40 vCPU-minutes."]}}